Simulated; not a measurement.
{"property": "capture of carriers at a defect's level", "host": "Hf₀.₅Zr₀.₅O₂ in hafnia's polar orthorhombic form, with Hf and Zr in alternate (001) planes", "formula": "HfZrO4", "space_group": "Pc", "defect": "F on a site of O next to Mg on a site of Hf", "symbol": "F_O–Mg_Hf", "level": "(+1/0)", "lies_on": "site 1 of O's 4 kinds (1 Hf and 2 Zr at a mean 2.11 Å in the crystal)", "series": ["Capture at the levels of F_O–Mg_Hf in Hf₀.₅Zr₀.₅O₂ in hafnia's polar orthorhombic form, with Hf and Zr in alternate (001) planes", "Capture at the (+1/0) level of F_O in Hf₀.₅Zr₀.₅O₂ in hafnia's polar orthorhombic form, with Hf and Zr in alternate (001) planes, alone and with a neighbouring defect", "Capture at the (+1/0) level of Mg_Hf in Hf₀.₅Zr₀.₅O₂ in hafnia's polar orthorhombic form, with Hf and Zr in alternate (001) planes, alone and with a neighbouring defect"], "method": "Every value is calculated by DFT, and not measured, in our plane-wave PAW DFT code. Each is under its method's name: the screened hybrid HSE06; DD-r²SCAN, which is r²SCAN with a share of 1/ε∞ = 0.205 of unscreened exact exchange; the middle-range hybrid HISS; or plain r²SCAN, whose gap is too narrow. The cell has 144 sites, on r²SCAN's lattice, with one mean-value k-point and smooth cutoffs centred on 510 eV (HSE06 and HISS) and 570 eV (DD-r²SCAN and r²SCAN). Each charge's start came from a search of many sites, shapes and spins in r²SCAN and HSE06, on an earlier build. HSE06 relaxed those starts. To find two states that a downhill path joins, one charge's structure is then given the other charge and relaxed. Each method relaxed both states at those spins, and followed each along the line through the minima, with closed shells kept unpolarised. Lower electronic states were searched for at both minima's structures, and not at the other points. The points take a looser SCF tolerance than the default, which moved a test's energy by under 0.2 meV. Where the carrier leaves its orbital on the defect, the difference of the two curves is extended as a straight line. Levels have Kumagai and Oba's correction (Phys. Rev. B 89, 195205), and count from that method's own band edges. The ions beyond the cell are added, as a second vibration that a point charge displaces, to the relaxation energies, Huang–Rhys factors, light, barriers and cross-sections. Cross-sections follow Alkauskas, Yan and Van de Walle (Phys. Rev. B 90, 075202), on each method's anharmonic curves. All take HSE06's electron–phonon coupling with the bands within 26 meV of the edge, uncorrected for the cell's charge, and a point charge's Sommerfeld factor at HSE06's harmonic mean mass. That analysis is by our own code. There is no spin–orbit coupling, dispersion term, vibrational entropy or narrowing of the gap by vibrations.", "lab_check": {"result": "This kind missed most of the marks that were set before it was compared with measurements. Only its levels passed. The figures are HSE06's, mostly for Si, Ge and GaN, and no gate oxide or silicon nitride was checked.", "levels": "Passed in HSE06 and DD-r²SCAN, and missed in the other two. 55 of 57 were found, and missed by 0.13 eV on average (10% of the gap), and by up to 0.67. DD-r²SCAN's missed by 0.13, HISS's by 0.18 and r²SCAN's by 0.28. Differences within a host missed by 0.14 eV, which is 90% of their mean size, though those over 0.2 eV had the right sign in 93% of pairs. The only three in oxides (Ga₂O₃ and ZnO) were all about 0.4 eV too shallow (34 to 71% of their depth). HSE06's gaps of GaN and AlN are 8% too narrow, and the other hybrids' 5 to 16% too wide. Oxides' gaps may be further off.", "relaxation_energies": "Missed. 20 were too large by 0.17 eV on average (53% of the measured mean), as an offset and not a factor, and the other hybrids' were larger still. In GaN about 0.07 eV of that comes from how the measured ones are defined. Changes within a host were good to 28%, and those over 0.1 eV had the right sign in 96% of pairs. Ten phonon energies were 37% too low, largely as they leave out the ions beyond the cell.", "light": "Missed. All 16 energies were too low, by 0.45 eV on average (17%; DD-r²SCAN's missed by 12% and HISS's by 11%) and by up to 1.3 in ZnO, though changes over 0.2 eV within a host all had the right sign. Ten widths in GaN were within 11% on average, but their order was unreliable.", "cross_sections": "Missed badly. 30 of 44 got a value. The 16 that release under three times their relaxation energy were off by a median factor of 10, and by up to 10⁵. The other 14 were off by a median factor of about 6,000, and by up to 10¹⁰ or more, nearly all too low, as were all 7 at attractive centres.", "barriers": "Missed. The cross-sections' own had a value for only 11, which missed by 0.02 eV on average, or as much as their size. Of the 16 classical barriers on the curves, 8 were under 0.1 eV, and the rest were 0.12 to 2.3 eV. So a high barrier or a small cross-section here doesn't show that the real capture is slow."}, "known_error": "A random sample, of 69 levels of 25 defects, was repeated in HSE06 in a cell about twice as large, at one k-point. In gaps over 2 eV the levels moved by 0.3% of the gap on average, the relaxation energies by 1.5% of their mean and the barriers by 5% of theirs. In narrower gaps those were 1.3%, 7% and 27%, the last mostly in a few cases. Cross-sections typically moved under twofold, but at worst by over 10⁵ (in Ge). By the later, fuller set of those repeats, about one in nine distances between the minima, and one in seven Huang–Rhys factors, moved by 10% or more. Searching 26 crossings in all coordinates changed their barriers by about 20% of their mean, and lowered 5 by over 0.1 eV. In a small cell, VASP's HSE06 repeated 172 sums of the two relaxation energies to 0.3% of their mean in the wider gaps, and to 0.5% in the narrower. In one more it ended in another electronic state, and was 55% higher. A barrier that rests on an extended curve is rough. Searching 61 defects again, with three times the random moves, found a lower state at 7 of their 183 stable charges (4%).", "definitions": "Q is the mass-weighted distance along the straight line from the higher charge's minimum (x = 0) to the lower's (x = 1). A charge's relaxation energy is its energy at the other's structure above its own minimum. Its phonon energy is from the cell's curvature along Q about that minimum, and its Huang–Rhys factor counts the phonons in its relaxation. A barrier on the curves is the least classical energy at which the two states meet, with the carrier at its band's edge. Tunnelling or a crossing off the line can make a real activation energy far lower, and a repulsive centre's field adds to it. Marcus's is (released − λ)²/4λ, for the mean relaxation energy λ, where the two are within twofold. A capture is inverted if it releases more than the final charge's relaxation energy. Light's energies are vertical ones, between the level and that band's edge. They're given where they lie in the gap and both charges keep the carrier on the defect, and don't show that it glows. A width is at half height, for a Gaussian. It takes one vibration along the line for all those in the cell, and so is narrower than they would give wherever soft and stiff ones both take part. A cross-section is for direct capture by many phonons alone, into one final structure, and is the coefficient over √(3kT/m), with the density-of-states mass. It leaves out capture through excited or hydrogen-like states, other vibrations, Auger capture and light, so a real one can be far larger. The carrier is taken to be in its band, though many oxides trap holes by themselves. A host's atom between the sites, with an empty site beside it, has sometimes just swung aside by about 1 Å, with its bonds whole. A small v is a vacancy.", "notes_with_values_in_HSE06_unless_they_name_another_method": ["In this host HSE06 traps a hole with no defect, about 0.35 eV from its band's edge. So a defect binds one only by as much as its level is deeper than that.", "Some of these results are doubtful; see the notes after them."], "band_gap_eV": {"HSE06": 5.62, "DD-r²SCAN": 6.33, "HISS": 6.49, "r²SCAN": 4.47}, "level_above_valence_band_eV": {"HSE06": 1.73, "DD-r²SCAN": 1.84, "HISS": 2.22, "r²SCAN": 0.67}, "distance_between_the_minima_u½Å": {"HSE06": 5.61, "DD-r²SCAN": 5.54, "HISS": 5.64, "r²SCAN": 5.32}, "longest_move_of_an_atom_Å": {"HSE06": 0.96, "DD-r²SCAN": 0.94, "HISS": 0.98, "r²SCAN": 0.9}, "part_of_each_relaxation_energy_from_ions_beyond_the_cell_eV": 0.29, "states": [{"charge": 1, "net_spin_μB": 0, "structure_in_HSE06": "One Mg lies 0.38 Å from a 7-fold site of Hf, with 6 O at 1.97 to 2.36 Å and 1 F at 2.46 Å. One F lies on a 3-fold site of O, with 2 Zr at 2.10 to 2.20 Å, 1 Mg at 2.46 Å and 4 O at 2.54 to 2.68 Å. Those two atoms are 2.46 Å apart. Of the host's other atoms, these have drawn together: O–O from 2.72 to 1.46 Å. Of the host's other atoms, these have drawn apart: O–Hf from 2.14 to 3.25 Å.", "relaxation_is_a_rough_one_from_an_extended_curve_in": "HISS", "relaxation_energy_eV": {"HSE06": 2.98, "DD-r²SCAN": 3.05, "HISS": 3.97, "r²SCAN": 1.56}, "phonon_energy_meV": {"HSE06": 76, "DD-r²SCAN": 76, "HISS": 83, "r²SCAN": 67}, "Huang_Rhys_factor": {"HSE06": 39.0, "DD-r²SCAN": 40.0, "HISS": 48.0, "r²SCAN": 22.0}}, {"charge": 0, "net_spin_μB": 1, "structure_in_HSE06": "One Mg lies on a 7-fold site of Hf, with 6 O at 2.09 to 2.34 Å and 1 F at 2.27 Å. One F lies on a 3-fold site of O, with 2 Zr at 2.11 to 2.26 Å, 1 Mg at 2.27 Å and 4 O at 2.54 to 2.73 Å. Those two atoms are 2.27 Å apart.", "relaxation_is_a_rough_one_from_an_extended_curve_in": "HSE06, DD-r²SCAN, HISS and r²SCAN", "relaxation_energy_eV": {"HSE06": 4.27, "DD-r²SCAN": 4.48, "HISS": 4.84, "r²SCAN": 3.94}, "phonon_energy_meV": {"HSE06": 33, "DD-r²SCAN": 35, "HISS": 37, "r²SCAN": 31}, "Huang_Rhys_factor": {"HSE06": 120.0, "DD-r²SCAN": 120.0, "HISS": 130.0, "r²SCAN": 120.0}}], "electron_capture": {"reaction": "F_O–Mg_Hf(+1) + e⁻ → F_O–Mg_Hf(0)", "centre": "attractive", "energy_released_eV": {"HSE06": 3.89, "DD-r²SCAN": 4.49, "HISS": 4.27, "r²SCAN": 3.79}, "barrier_rests_on_an_extended_curve_in": "HSE06, DD-r²SCAN, HISS and r²SCAN", "barrier_on_the_curves_eV": {"HSE06": 0.01, "DD-r²SCAN": 0.0, "HISS": 0.03, "r²SCAN": 0.0}, "Marcus's_barrier_eV": {"HSE06": 0.0, "DD-r²SCAN": 0.04, "HISS": 0.0}, "no_cross_section": "No usable electron–phonon coupling was obtained."}, "hole_capture": {"reaction": "F_O–Mg_Hf(0) + h⁺ → F_O–Mg_Hf(+1)", "centre": "neutral", "energy_released_eV": {"HSE06": 1.73, "DD-r²SCAN": 1.84, "HISS": 2.22, "r²SCAN": 0.67}, "Marcus's_barrier_eV": {"HSE06": 0.25, "DD-r²SCAN": 0.25, "HISS": 0.27}, "no_cross_section": "No usable electron–phonon coupling was obtained."}, "agreement_between_methods": {"the_level_lies": {"in the gap's lower half": "HSE06, DD-r²SCAN, HISS and r²SCAN"}, "the_lower_barrier_on_the_curves_is": {"the electron's": "HSE06, DD-r²SCAN, HISS and r²SCAN"}, "the_electron's_capture_is": {"not inverted": "HSE06, HISS and r²SCAN", "inverted": "DD-r²SCAN"}, "the_hole's_capture_is": {"not inverted": "HSE06, DD-r²SCAN, HISS and r²SCAN"}, "range_of_λ_among_the_hybrids_as_percent_of_its_mean": 20}, "atoms_in_HSE06": {"orbital_that_takes_the_carrier": "By Löwdin's projections at x = 0.5 and one k-point, which can make like atoms differ, it has 47% on O2 (mostly p) and 34% on O6 (mostly p), and 3% on the half of the atoms that is furthest from the defect.", "bonds_and_near_distances_that_change_most_Å_from_+1_to_0": ["O6–O2 1.461 → 2.627", "O2–Hf2 3.249 → 2.269", "O6–Zr4 2.888 → 3.174", "Zr3–O6 2.328 → 2.099", "O6–Mg1 2.361 → 2.157", "Mg1–F1 2.463 → 2.270"], "columns": "atom | place at x = 0, in Å from the defect's middle | move to x = 1, in Å | moments at x = 0 and 1, in μB | Bader charges likewise", "nearest_atoms": ["Mg1 | -0.29 -0.69 -0.98 | 0.11 0.22 -0.01 | 0.00 0.01 | 1.77 1.77", "F1 | 0.29 0.69 0.98 | -0.02 0.02 -0.07 | 0.00 0.00 | -0.82 -0.84", "O1 | -1.64 -1.34 0.30 | 0.03 0.03 -0.03 | 0.00 0.00 | -1.42 -1.41", "O2 | -0.18 1.11 -1.79 | -0.95 0.14 0.07 | 0.00 0.79 | -0.76 -0.88", "O3 | 0.89 -1.72 -2.31 | -0.01 -0.04 0.03 | 0.00 0.00 | -1.43 -1.43", "O4 | 1.04 -1.64 0.31 | 0.02 0.01 0.01 | 0.00 0.00 | -1.42 -1.41", "Zr1 | -0.63 2.48 1.59 | 0.00 0.00 0.02 | 0.00 0.00 | 2.77 2.76", "O5 | -1.86 -1.38 -2.29 | -0.01 0.00 -0.03 | 0.00 0.01 | -1.40 -1.38", "Zr2 | 2.13 -0.36 1.59 | 0.01 -0.01 -0.01 | 0.00 0.00 | 2.75 2.74", "O6 | 1.26 0.89 -1.80 | 0.19 -0.15 0.07 | 0.00 0.05 | -0.80 -1.38", "O7 | -2.25 1.38 0.75 | -0.05 0.04 0.09 | 0.00 0.00 | -1.37 -1.36", "O8 | 1.51 0.70 3.36 | -0.01 0.00 -0.02 | 0.00 0.00 | -1.37 -1.38", "O9 | 2.87 1.36 0.78 | 0.01 -0.01 0.02 | 0.00 0.00 | -1.37 -1.37", "Hf1 | 2.43 2.49 -0.97 | -0.05 -0.14 -0.04 | 0.00 0.00 | 2.78 2.77", "Zr3 | 2.06 -0.37 -3.59 | -0.03 0.08 0.12 | 0.00 0.00 | 2.75 2.75", "O10 | -3.62 0.71 -1.71 | -0.05 0.00 0.00 | 0.00 0.07 | -1.38 -1.35", "Zr4 | -0.44 2.38 -3.60 | -0.09 0.02 0.01 | 0.00 0.00 | 2.74 2.73", "Hf2 | -3.01 2.44 -0.89 | 0.09 -0.02 -0.06 | 0.00 0.00 | 2.75 2.77", "O11 | 4.01 1.34 -1.73 | 0.12 0.03 0.02 | 0.00 0.00 | -1.38 -1.38"]}, "curves_in_HSE06": {"columns": "x | Q in u½Å | the cell's energy in eV above its own minimum, of F_O–Mg_Hf(+1) | of F_O–Mg_Hf(0). Brackets mark a point that the curve leaves out, as one charge's electrons are changing their state there or before it, and a dash one that wasn't obtained.", "points": ["-0.28 | -1.56 | 2.665 | –", "-0.22 | -1.24 | 1.453 | –", "-0.16 | -0.88 | 0.633 | –", "-0.11 | -0.60 | 0.258 | (4.044)", "0.00 | 0.00 | 0.000 | (3.703)", "0.12 | 0.70 | 0.220 | 2.671", "0.25 | 1.40 | 0.693 | 1.670", "0.38 | 2.10 | 1.239 | 1.001", "0.50 | 2.80 | 1.753 | 0.590", "0.62 | 3.50 | 2.170 | 0.341", "0.75 | 4.20 | 2.459 | 0.179", "0.88 | 4.90 | (2.616) | 0.056", "1.00 | 5.61 | (2.692) | 0.000", "1.21 | 6.77 | (2.894) | 0.229", "1.33 | 7.45 | (3.215) | 0.628", "1.47 | 8.25 | (3.962) | 1.452", "1.60 | 8.96 | – | 2.681"]}, "host_crystal": {"primitive_cell_Å": ["0.0000 5.0511 0.0000", "-0.0077 0.0000 5.0781", "5.2654 0.0000 -0.0080"], "supercell_matrix": [[-2, 1, -1], [1, -2, -1], [-1, -2, 1]], "nearest_image_Å": 12.5, "means_over_directions_in_r²SCAN": {"optical_permittivity": 4.88, "static_permittivity": 23.6, "mean_longitudinal_optical_phonon_meV": 83}, "masses_of_one_band_and_valley_in_HSE06": {"electron": {"density_of_states": 1.8, "harmonic_mean": 1.8}, "hole": {"density_of_states": 2.5, "harmonic_mean": 1.7}}}, "notes_on_the_results": {"notes_with_values_in_HSE06_unless_they_name_another_method": ["At the other charge's structure F_O–Mg_Hf(+1) has a lower electronic state than the one whose values are given: by 0.89 eV in HSE06 (net spin 2 μB), 1.09 eV in DD-r²SCAN (net spin 2 μB) and 0.43 eV in r²SCAN (net spin 2 μB).", "F_O–Mg_Hf(0) is never the lowest charge (a negative U), by at least 0.46 eV: +1 and -1 are equal at 1.27 eV from the valence band's edge, though their lowest states and its own aren't all on one kind of site.", "In HSE06 the relaxation energy of F_O–Mg_Hf(+1) is from a calculated point that the curves leave out, where the carrier has partly spread. The extended curve passes above it, at 3.29 eV, since the spreading lowers that point and the extension can overshoot.", "In HSE06, DD-r²SCAN, HISS and r²SCAN an atom moves by over 0.6 Å, so one straight vibration describes the change only roughly.", "In DD-r²SCAN the relaxation energy of F_O–Mg_Hf(+1) is from a calculated point that the curves leave out, where the carrier has partly spread. The extended curve passes above it, at 3.39 eV, since the spreading lowers that point and the extension can overshoot.", "In r²SCAN the relaxation energy of F_O–Mg_Hf(+1) is from a calculated point that the curves leave out, where the carrier has partly spread. The extended curve passes above it, at 2.16 eV, since the spreading lowers that point and the extension can overshoot."]}, "run_times": ["HSE06 relaxation and search for lower electronic states in our DFT code, 3 runs (144 atoms): 35 to 55 s each on one H100.", "HSE06 in our DFT code: both charges' relaxations, the points of both curves, and the searches for lower electronic states (144 atoms): 311 s on one H100.", "HSE06 relaxation of the perfect supercell, and band edges in the primitive cell, in our DFT code (144 atoms): 24 s on one H200.", "HSE06 electron–phonon couplings with the band edges in our DFT code (144 atoms): 60 s on one H100.", "DD-r²SCAN in our DFT code: both charges' relaxations, the points of both curves, and the searches for lower electronic states (144 atoms): 421 s on one H100.", "DD-r²SCAN relaxation of the perfect supercell, and band edges in the primitive cell, in our DFT code (144 atoms): 31 s on one H200.", "HISS in our DFT code: both charges' relaxations, the points of both curves, and the searches for lower electronic states (144 atoms): 432 s on one H100.", "HISS relaxation of the perfect supercell, and band edges in the primitive cell, in our DFT code (144 atoms): 34 s on one H200.", "r²SCAN in our DFT code: both charges' relaxations, the points of both curves, and the searches for lower electronic states (144 atoms): 1,387 s on 32 vCPUs (Intel Xeon 6975P-C).", "r²SCAN relaxation of the perfect supercell, and band edges in the primitive cell, in our DFT code (144 atoms): 30 s on 32 vCPUs (AMD EPYC)."]}